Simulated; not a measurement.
{"material": "amorphous SiO₂/largely crystalline HfO₂ with an oxide layer of 75% Sm and 25% Ti", "family": "dipole layers between amorphous silica and largely crystalline hafnia", "design": {"dopant": "Ti", "codopant": "Sm", "share": 75}, "added_cations_1e14_per_cm2": {"Sm": 5.44, "Ti": 1.81}, "method": "Learned potentials made this structure. NEP89 quenched the two films, and PET-MAD relaxed them, and then, with every mass set to 25 u, melted the middle of the stack at 5000 K, held it at 3200 K for 4.5 ps, cooled it to 1400 K in 9 ps and then to 100 K, and relaxed it. r²SCAN in our DFT code at 500 eV (PAW, Γ point, dipole correction) then relaxed it for up to 12 steps, towards 0.12 eV/Å. Atoms tagged 0 stayed where the potentials put them, and those tagged 2 moved as one body. The undoped stacks' and crystalline oxides' values were calculated beforehand in our DFT code, with the same PAW files. A threshold shift is the vacuum step of a blank, which is the same stack with a layer of HfO₂, less this stack's. The learned potential is poor for open 4f shells, so it melted Y in place of Sm, and only the DFT relaxation tells the two apart. There Sm is trivalent, with its 4f electrons held in the core, so their levels are left out of the gap.", "check_against_measurements": "This method missed its check: for six elements, differences between mean shifts were 0.32 V off, where 0.25 was allowed and predicting no change gives 0.44. That supports a large change's direction, and not its size. The other quantities are unchecked. No measured shift was compared for Sm. Measured with Ti alone, in other stacks: about +0.25 V for 1 nm of its oxide (Maeng et al., Applied Physics Letters 96, 082905, 2010).", "limits": "There is no silicon channel, gate metal or fixed charge, and the layer was put at the interface by hand. The potentials have no explicit long-range electrostatics. PET-MAD's energies favour large dipoles more than r²SCAN's do, so it probably exaggerates differences between layers. The slab's free faces can set its gap. The melt's height is fixed by an assumed volume for each oxide, which the added thickness mostly repeats.", "note": "This is one small glass. Its step scatters from glass to glass by 0.6 to 1.2 V, depending on the layer, so only the mean of many is a prediction. A state's shares are as our DFT code divides it among the atoms, and another division would give other shares.", "caution": "Some of these results are doubtful; see the notes after them.", "zero_of_the_shifts": "The blank only adds HfO₂ to HfO₂, which should shift nothing, yet its vacuum step lies 0.26 ± 0.05 V from that of the stack with no layer, for an unknown cause. So the zero of these shifts is unsure by about that much, and those from the blank were mostly more negative than the measured ones.", "threshold_shift_of_all_cells_V": {"mean": -0.375, "standard_error": 0.073, "cells": 128, "mean_from_the_stack_with_no_layer": -0.11}, "r2SCAN": {"vacuum_step_hafnia_less_silica_eV": -2.001, "slab_gap_eV": 2.969, "highest_filled_state_shares": {"Si": 0.03, "O": 0.94, "Hf": 0.0, "Ti": 0.02, "Sm": 0.01}, "lowest_empty_state_shares": {"Si": 0.01, "O": 0.25, "Hf": 0.03, "Ti": 0.68, "Sm": 0.03}, "threshold_shift_V": 0.026, "largest_force_left_eV_per_angstrom": 0.105, "dopants": {"Sm": {"effective_coordination_number": 5.79, "oxygen_bond_angstrom": 2.376, "share_of_its_oxygens_on_Si": 0.5, "share_of_its_oxygens_on_Hf": 0.5}, "Ti": {"effective_coordination_number": 5.12, "oxygen_bond_angstrom": 1.916, "share_of_its_oxygens_on_Si": 0.55, "share_of_its_oxygens_on_Hf": 0.27}}, "Si_O_Si_bridges": 39, "oxygens_on_one_Si": 18, "O_O_bonds": 0}, "structure_from_the_learned_potentials": {"cell_angstrom": [10.5, 10.5, 29.0], "elements": "Si Si O O O Si O Si Si O O Si O O Si O O O O O O Si O O Si Si Si Si O O O Si O O O O Si O Si O O O O O Si O O O Si O O Si O Si O O Si O O O Si O Si O O O O O Si O Si O O O O Hf O Hf O Hf O O Hf O Hf Hf O O Hf O O O Hf O Hf O Hf O O O Hf O Hf O Hf Hf O Hf O O O O O O O O O O O O Hf O O O O Hf Hf O O Hf O O O Hf Hf Hf O Hf O O Hf O O O O Ti Sm O O Sm Sm O O O O O O O Sm O Sm O Sm Ti O", "tags": "011011000100011110110110101111011001110111111100100100111010000011000100212111112222122221121212211111221112212111212121221212121222212221112211111111111111111111111", "positions_angstrom": [[5.265, 9.789, 6.094], [7.513, 5.782, 9.26], [9.997, 5.815, 13.435], [4.364, 3.748, 6.498], [8.705, 5.237, 10.26], [0.517, 6.681, 12.484], [2.082, 4.79, 7.149], [4.171, 7.804, 8.107], [0.012, 1.104, 6.82], [2.174, 8.84, 15.879], [4.382, 6.175, 7.826], [0.307, 8.926, 5.829], [2.952, 1.602, 7.303], [1.363, 1.19, 12.056], [9.764, 8.966, 10.935], [7.044, 4.484, 18.35], [6.666, 0.216, 15.908], [5.263, 8.869, 7.471], [0.086, 3.436, 11.156], [1.385, 5.002, 17.292], [6.665, 4.502, 8.619], [4.431, 8.806, 11.049], [1.812, 2.932, 9.027], [0.81, 10.486, 5.932], [8.023, 9.99, 16.474], [8.231, 9.89, 6.066], [0.801, 3.481, 17.191], [7.098, 9.488, 11.822], [1.819, 7.253, 13.206], [0.708, 9.63, 10.687], [0.596, 0.721, 8.319], [6.899, 3.202, 12.224], [0.444, 2.99, 13.723], [3.448, 6.298, 5.458], [4.139, 8.991, 5.168], [8.528, 9.984, 11.181], [1.949, 0.03, 11.123], [6.932, 2.797, 10.644], [2.056, 1.378, 8.637], [4.658, 7.796, 12.272], [9.399, 8.116, 9.635], [6.886, 10.262, 13.201], [6.451, 6.443, 10.287], [6.323, 6.553, 14.122], [10.239, 4.77, 10.258], [2.619, 3.406, 12.162], [1.498, 8.148, 5.038], [10.365, 4.466, 8.625], [1.107, 2.801, 12.286], [6.758, 9.815, 5.407], [2.825, 8.132, 7.248], [5.891, 3.411, 9.525], [8.307, 6.558, 7.918], [2.994, 7.885, 5.641], [3.941, 8.159, 9.66], [2.75, 0.575, 9.821], [4.144, 3.828, 11.946], [8.932, 0.849, 6.457], [9.989, 8.018, 12.254], [9.318, 9.075, 5.14], [3.603, 5.219, 6.718], [0.397, 2.699, 6.71], [4.455, 2.186, 7.105], [5.073, 0.924, 6.268], [4.58, 3.877, 10.382], [0.647, 5.941, 11.004], [5.297, 2.321, 8.504], [10.45, 8.149, 7.247], [1.056, 3.74, 7.819], [5.778, 9.7, 10.856], [9.045, 8.014, 8.077], [8.076, 9.159, 7.499], [2.117, 5.699, 23.902], [0.382, 3.232, 18.849], [9.113, 5.699, 23.899], [5.889, 1.172, 14.183], [9.729, 3.344, 16.61], [3.92, 6.523, 20.049], [3.75, 8.358, 19.036], [7.576, 0.409, 19.773], [9.106, 2.889, 23.958], [2.112, 0.448, 23.908], [0.364, 1.74, 23.536], [0.368, 0.487, 21.953], [5.592, 1.645, 17.304], [9.119, 9.578, 22.439], [9.118, 0.45, 23.91], [0.363, 3.213, 22.15], [3.865, 6.988, 23.535], [4.619, 10.374, 17.784], [5.749, 9.829, 20.258], [5.614, 8.138, 23.962], [7.61, 5.997, 19.722], [5.61, 0.448, 23.895], [0.217, 8.572, 19.51], [7.373, 0.481, 21.952], [2.116, 4.326, 22.431], [9.416, 7.06, 20.046], [2.248, 4.538, 20.321], [2.561, 1.78, 19.714], [3.903, 3.448, 19.426], [5.113, 1.763, 19.491], [9.11, 4.324, 22.433], [7.351, 5.735, 21.952], [0.381, 5.367, 19.699], [3.863, 0.078, 19.714], [7.394, 1.768, 18.161], [5.608, 4.328, 22.435], [2.117, 2.891, 23.959], [9.395, 5.437, 18.204], [2.115, 8.141, 23.961], [0.484, 10.463, 18.474], [1.919, 9.79, 20.362], [3.892, 5.552, 18.371], [7.369, 8.459, 22.15], [5.29, 4.566, 20.375], [5.61, 5.696, 23.913], [9.153, 9.723, 20.323], [3.853, 0.479, 21.947], [4.438, 3.307, 17.519], [5.616, 9.57, 22.432], [5.607, 2.889, 23.959], [8.335, 8.476, 15.89], [3.866, 8.455, 22.142], [7.31, 7.927, 12.175], [3.86, 1.739, 23.528], [8.709, 3.314, 18.468], [3.862, 3.203, 22.134], [4.485, 5.232, 12.608], [7.364, 6.988, 23.537], [0.368, 8.459, 22.14], [0.369, 5.736, 21.948], [7.357, 3.209, 22.14], [0.621, 1.247, 19.944], [0.368, 6.992, 23.53], [2.116, 9.577, 22.433], [3.869, 5.732, 21.951], [5.612, 8.431, 18.126], [4.228, 0.188, 14.314], [0.045, 7.873, 17.614], [7.36, 1.742, 23.531], [9.12, 8.139, 23.962], [7.276, 7.022, 17.878], [8.596, 5.81, 15.67], [1.652, 7.007, 19.574], [5.99, 6.324, 12.35], [8.352, 7.355, 13.97], [9.104, 1.805, 19.924], [9.007, 4.441, 20.346], [0.962, 0.174, 16.356], [3.394, 8.644, 14.002], [5.946, 2.712, 15.613], [3.148, 9.636, 11.787], [1.632, 2.212, 16.705], [9.348, 0.326, 16.232], [5.28, 2.75, 12.64], [4.756, 7.326, 16.69], [7.728, 2.377, 13.328], [5.603, 5.135, 16.779], [7.469, 9.674, 18.061], [2.394, 7.139, 17.274], [7.237, 4.742, 12.524], [9.152, 3.922, 14.333], [8.938, 6.88, 17.045], [5.84, 7.14, 19.844]]}, "structure_after_r2SCAN": {"cell_angstrom": [10.5, 10.5, 29.0], "elements": "Si Si O O O Si O Si Si O O Si O O Si O O O O O O Si O O Si Si Si Si O O O Si O O O O Si O Si O O O O O Si O O O Si O O Si O Si O O Si O O O Si O Si O O O O O Si O Si O O O O Hf O Hf O Hf O O Hf O Hf Hf O O Hf O O O Hf O Hf O Hf O O O Hf O Hf O Hf Hf O Hf O O O O O O O O O O O O Hf O O O O Hf Hf O O Hf O O O Hf Hf Hf O Hf O O Hf O O O O Ti Sm O O Sm Sm O O O O O O O Sm O Sm O Sm Ti O", "tags": "011011000100011110110110101111011001110111111100100100111010000011000100212111112222122221121212211111221112212111212121221212121222212221112211111111111111111111111", "positions_angstrom": [[5.265, 9.789, 6.094], [7.536, 5.762, 9.241], [10.119, 5.829, 13.435], [4.364, 3.748, 6.498], [8.727, 5.262, 10.263], [0.642, 6.694, 12.475], [2.082, 4.79, 7.149], [4.171, 7.804, 8.107], [0.012, 1.104, 6.82], [2.026, 9.222, 15.628], [4.382, 6.175, 7.826], [0.307, 8.926, 5.829], [2.952, 1.602, 7.303], [1.394, 1.188, 12.005], [9.821, 8.986, 10.909], [6.967, 4.666, 18.155], [6.54, 0.328, 15.778], [5.263, 8.869, 7.471], [0.057, 3.469, 11.231], [1.243, 5.289, 17.252], [6.665, 4.502, 8.619], [4.459, 8.881, 10.984], [1.8, 2.928, 9.036], [0.81, 10.486, 5.932], [7.945, 10.16, 16.278], [8.231, 9.89, 6.066], [0.762, 3.745, 17.099], [7.118, 9.519, 11.724], [1.937, 7.263, 13.2], [0.768, 9.628, 10.636], [0.596, 0.721, 8.319], [6.886, 3.266, 12.136], [0.458, 2.793, 13.77], [3.448, 6.298, 5.458], [4.139, 8.991, 5.168], [8.598, 10.019, 11.202], [2.002, 0.031, 11.088], [6.912, 2.847, 10.579], [2.056, 1.378, 8.637], [4.717, 7.849, 12.173], [9.393, 8.133, 9.633], [6.809, 10.204, 13.134], [6.426, 6.38, 10.267], [6.231, 6.62, 14.057], [10.264, 4.785, 10.264], [2.592, 3.446, 12.18], [1.498, 8.148, 5.038], [10.365, 4.466, 8.625], [1.108, 2.773, 12.302], [6.758, 9.815, 5.407], [2.825, 8.132, 7.248], [5.848, 3.439, 9.492], [8.307, 6.558, 7.918], [2.994, 7.885, 5.641], [3.924, 8.184, 9.644], [2.797, 0.586, 9.793], [4.102, 3.876, 11.881], [8.932, 0.849, 6.457], [10.086, 8.021, 12.206], [9.318, 9.075, 5.14], [3.603, 5.219, 6.718], [0.397, 2.699, 6.71], [4.455, 2.186, 7.105], [5.073, 0.924, 6.268], [4.512, 3.898, 10.312], [0.708, 5.94, 10.986], [5.297, 2.321, 8.504], [10.45, 8.149, 7.247], [1.056, 3.74, 7.819], [5.817, 9.754, 10.736], [9.045, 8.014, 8.077], [8.076, 9.159, 7.499], [2.02, 5.986, 23.647], [0.303, 3.48, 18.717], [9.016, 5.986, 23.643], [5.944, 1.282, 14.038], [9.729, 3.488, 16.48], [3.809, 6.803, 19.773], [3.652, 8.641, 18.757], [7.497, 0.645, 19.537], [9.009, 3.176, 23.703], [2.015, 0.735, 23.653], [0.267, 2.027, 23.281], [0.271, 0.774, 21.697], [5.53, 1.941, 17.077], [9.022, 9.865, 22.183], [9.021, 0.737, 23.654], [0.266, 3.5, 21.894], [3.768, 7.275, 23.279], [4.552, 10.669, 17.558], [5.642, 10.14, 20.015], [5.517, 8.425, 23.706], [7.411, 6.202, 19.488], [5.513, 0.735, 23.639], [0.078, 8.849, 19.207], [7.276, 0.768, 21.697], [2.019, 4.613, 22.176], [9.257, 7.335, 19.716], [2.206, 4.877, 20.048], [2.483, 2.081, 19.455], [3.833, 3.77, 19.077], [5.007, 2.09, 19.218], [9.013, 4.611, 22.177], [7.254, 6.022, 21.697], [0.293, 5.66, 19.44], [3.761, 0.396, 19.458], [7.329, 1.969, 17.944], [5.511, 4.615, 22.18], [2.02, 3.178, 23.704], [9.289, 5.627, 17.966], [2.018, 8.428, 23.705], [0.372, 10.746, 18.145], [1.803, 10.094, 20.091], [3.863, 5.909, 18.06], [7.272, 8.746, 21.894], [5.206, 4.877, 20.104], [5.513, 5.983, 23.658], [9.088, 10.0, 20.086], [3.756, 0.766, 21.692], [4.436, 3.621, 17.191], [5.518, 9.857, 22.176], [5.51, 3.176, 23.704], [8.234, 8.643, 15.713], [3.769, 8.742, 21.886], [7.32, 7.938, 11.988], [3.763, 2.026, 23.273], [8.626, 3.528, 18.305], [3.765, 3.49, 21.878], [4.455, 5.295, 12.499], [7.267, 7.275, 23.281], [0.271, 8.746, 21.884], [0.272, 6.023, 21.692], [7.26, 3.496, 21.884], [0.547, 1.475, 19.668], [0.271, 7.279, 23.275], [2.019, 9.864, 22.178], [3.772, 6.019, 21.695], [5.488, 8.726, 17.854], [4.214, 0.468, 14.218], [-0.107, 8.067, 17.345], [7.263, 2.029, 23.275], [9.023, 8.426, 23.706], [7.06, 7.179, 17.596], [8.37, 5.889, 15.57], [1.532, 7.33, 19.337], [5.952, 6.373, 12.22], [8.386, 7.425, 13.825], [9.018, 2.043, 19.734], [8.907, 4.719, 20.112], [0.886, 0.655, 15.872], [3.645, 8.781, 14.112], [6.129, 2.913, 15.384], [3.224, 9.701, 11.764], [1.734, 2.595, 16.618], [9.192, 0.559, 15.908], [5.269, 2.841, 12.558], [4.625, 7.817, 16.27], [7.729, 2.326, 13.119], [5.762, 5.476, 16.261], [7.446, 9.844, 17.875], [2.26, 7.438, 16.998], [7.248, 4.779, 12.534], [9.089, 3.914, 14.235], [8.796, 7.05, 16.894], [5.732, 7.458, 19.621]]}, "notes_on_the_results": {"known_limit": "Where our DFT code holds a lanthanide's 4f shell in the core, it uses pslibrary's PAW files with an added f projector. That projector was set by agreement with VASP, so a repeat in VASP isn't wholly independent. "}, "run_times": ["melt and quench of 2 cells with the learned potential PET-MAD, 64 runs (165 atoms): 2,816 to 5,030 s each on 4 vCPUs (AMD EPYC, Intel Xeon).", "r²SCAN relaxation in our DFT code, 128 runs (165 atoms): 167 to 1,316 s each on 16 vCPUs (AMD EPYC, Intel Xeon).", "HSE06 single point in our DFT code, 4 runs (165 atoms): 504 to 948 s each on 16 vCPUs (AMD EPYC, Intel Xeon)."]}